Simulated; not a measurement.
{"formula": "Tl2NpBr6", "space_group": "P-31m", "property": "refractive index and optical absorption", "method": {"name": "r²SCAN+rVV10 by independent particles, moved to HSE06's gap, without excitons, local fields, phonons or spin–orbit coupling", "program": "dft", "known_error": "We have no test on magnets, and in our tests on 54 other crystals with direct gaps over 1.2 eV, it missed the refractive index measured below the gap by 3% on average."}, "notes": ["Spin–orbit coupling, which is left out, splits a partly filled f shell, and may change the gap and this spectrum markedly.", "The onsets share the error of HSE06's gap. We have no test on such magnets, and in our tests on four magnetic dioxides of actinides HSE06 missed the measured gap by 0.3 eV on average.", "The remaining notes are on the crystal's structure and ground state.", "A partly filled 5f shell has several states in r²SCAN, and a calculation can end in one that is up to 0.1 eV per atom above the lowest, with another gap and another ranking of the magnetic orders.", "The ground state's moments on neptunium are the spins alone, without the orbital moments that spin–orbit coupling brings. The real moments on neptunium, and their order, may be quite different, or they may vanish.", "r²SCAN puts the filled 5f levels of neptunium too high and the empty ones too low, so the real gap may be much wider than r²SCAN's, as it was by 1.5 to 2 eV in our tests of three dioxides.", "r²SCAN+rVV10 can choose the wrong magnetic order, or give one to a crystal that really has none."], "caution": "Some of these results are doubtful; see the notes after them.", "values": {"refractive_index_at_long_wavelengths": 1.95, "electronic_permittivity": 3.79, "refractive_index_at_589_nm": 2.02, "refractive_index_at_589_nm_by_polarisation": {"across c": 2.06, "along c": 1.94}, "birefringence_at_long_wavelengths": 0.097, "birefringence_at_589_nm": 0.124, "abbe_number": null, "onset_of_direct_absorption_at_1_per_μm_eV": 2.61, "onset_above_band_gap_eV": 0.44, "onset_of_direct_absorption_at_10_per_μm_eV": 3.64, "direct_absorption_at_589_nm_per_μm": 0, "efficiency_of_an_ideal_solar_cell_0.5_μm_thick_by_direct_absorption_percent": 7.0}, "structure": {"cell": {"a": 7.977, "c": 6.314}, "sites": [["Tl", "2c", "1/3", "2/3", 0], ["Np", "1a", 0, 0, 0], ["Br", "6k", 0.2849, 0, 0.2511]], "relaxed_in": "r²SCAN+rVV10", "starting_structure": "a calculated one, made by putting other elements into a structure from the Materials Project or the Crystallography Open Database and relaxing it with the learned potential PET-OMat"}, "ground_state": {"method": "r²SCAN+rVV10", "program": "dft", "energy_above_hull_meV_per_atom": 53, "magnetic_order": "ferromagnetic", "kind_of_order_is_decided_in_this_method": false}, "notes_on_the_results": {"notes": ["Every transition is moved up by 0.99 eV, which makes the least direct gap 2.17 eV, as in HSE06. That is also its band gap.", "The transition across r²SCAN+rVV10's least direct gap, at A, is forbidden or nearly so: its Kane energy 2|p|²/m is under 0.01 eV. The first transition at that point whose mean Kane energy is 1 eV or more lies 2.77 eV higher.", "Direct absorption that is under 1 per μm, but can still matter in a thick piece, begins at the least direct gap of 2.17 eV.", "Some polarisation reaches 1 per μm at 2.56 eV, but from 2.92 to 3.14 eV none does, and only at 3.18 eV do they all. By axis, it is first reached at 2.56 eV across c and 3.18 eV along c. In between, the strongest absorption falls back to 0.04 per μm, at 3.09 eV.", "Up to 9 eV, the mean ε₂, smoothed by 0.1 eV, has peaks of 0.18 at 2.7 eV, 0.97 at 3.7 eV, 4.2 at 5.6 eV and 6.2 at 7.4 eV.", "The mean index rises by 0.0838 from 656 to 486 nm, for an Abbe number of 12.2, which doesn't count, since the crystal absorbs at or near those wavelengths.", "Sunlight (AM1.5G) offers 11.1 mA/cm² above the band gap of 2.17 eV, of which a film 500 nm thick on a mirror, with no reflection at its front, absorbs 4.1. With only the radiative loss of a perfect absorber with that gap, a film's efficiency would be 7.0%.", "In a magnet one shift for all transitions is crude, and those within an ion's own shell, which colour many such crystals, are missing. Local fields would lower the index and the absorption most for light polarised perpendicular to its layers. In our tests on four layered semiconductors, that index less the one within the layers was 0.2 to 0.6 too high, so a large birefringence may be half the real one, and a small one many times too small or of the wrong sign. With Tl and Np, spin–orbit coupling could lower the edge by anything from almost nothing to about 1.2 eV, and no value from this spectrum is corrected for that. If p, d or f levels of Tl and Np form a band edge, spin–orbit coupling mixes them, which can brighten a weak or forbidden transition, though not one that parity forbids, and can shrink the spread between polarisations. r²SCAN+rVV10 misplaces the f levels of Np, so the transitions from or to them are unreliable.", "A weaker band lies below the main absorption, and the onset at 1 per μm may be either's.", "The remaining notes are on the crystal's structure and ground state.", "The crystal lies 53 meV per atom above another structure of this formula, one from Alexandria in space group P2_1/c.", "The magnetic order is undecided, since the states that were compared may fill their orbitals differently."]}, "run_times": {"this_property": ["HSE06 single point with band energies, 2 runs (9 atoms, 24 k-points, bands at 1 k-point, spin-polarised): 2.0 to 2.1 min each on 16 vCPUs (Intel Xeon).", "PBEsol+U single point, 2 runs (9 atoms, 12 k-points, spin-polarised): 5 to 10 s each on 4 vCPUs (Intel Xeon).", "PBEsol+U search for the lowest filling of the orbitals (9 atoms, 12 k-points, spin-polarised, light settings): 69 s on 4 vCPUs (Intel Xeon).", "r²SCAN+rVV10 single point with independent-particle optics, 2 runs (9 atoms, 150 k-points, spin-polarised): 39 s (1 k-point for the optics, 29 empty bands) and 3.3 min (71 empty bands, k·p interpolation between the k-points) on 16 vCPUs.", "Together these used 2.3 vCPU-hours."]}}